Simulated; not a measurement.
{"formula": "Ag2Au4Sb", "space_group": "I4/mmm", "property": "plasma frequency and Fermi velocity", "method": {"name": "r²SCAN", "program": "The DFT code and BoltzTraP2 26.3.1", "known_error": "In our tests on 28 metals, its plasma frequencies missed the measured ones by 13% in the median and were mostly too high, most of all in the magnets Fe and FeSn, at 1.7 and 2.6 times the measured."}, "notes": ["BoltzTraP2 interpolated the bands from 943 irreducible k-points. The sums over the Fermi surface are at 300 K, without spin–orbit coupling. The plasma frequency is Drude's, unscreened. All electrons are taken to have one mean free path λ, which isn't calculated. Correlations that make electrons heavier are left out."], "values": {"plasma_frequency_eV": 6.14, "rms_fermi_velocity_1e5_m_per_s": 9.31, "resistivity_times_mean_free_path_1e-16_ohm_m2": 13.3, "lowest_plasma_frequency_eV": 6.02, "highest_plasma_frequency_eV": 6.19, "resistivity_times_mean_free_path_along_best_axis_1e-16_ohm_m2": 12.9, "resistivity_times_mean_free_path_along_worst_axis_1e-16_ohm_m2": 14.1}, "structure": {"cell": {"a": 6.975, "c": 5.553}, "sites": [["Ag", "4d", 0, 0.5, 0.25], ["Au", "8h", 0.2947, 0.2947, 0], ["Sb", "2a", 0, 0, 0]], "relaxed_in": "r²SCAN", "starting_structure": "a calculated one from the Alexandria database"}, "ground_state": {"method": "r²SCAN", "program": "dft", "energy_above_hull_meV_per_atom": 125, "magnetic_order": "none"}, "notes_on_the_results": {"notes": ["The plasma frequency is 6.19 eV in the ab plane and 6.02 along c, with a root mean square of 6.14. On their own k-mesh, these sums have 0.32 states per eV and atom at the Fermi level.", "The resistivity times λ is 12.9 × 10⁻¹⁶ Ω m² in the ab plane and 14.1 along c, with a harmonic mean of 13.3."]}, "run_times": {"this_property": ["r²SCAN single point with band energies, 2 runs (7 atoms, 7×7×7 k-mesh): 17 s (bands at 75 k-points) and 24 s (bands at 150 k-points) on 4 vCPUs (Intel Xeon).", "r²SCAN single point with band energies, 5 runs (7 atoms, 7×7×7 k-mesh): from 9 s to 31 s (both of those: bands at 320 k-points) on 16 vCPUs, summing to 80 s.", "BoltzTraP2, band interpolation and Boltzmann transport, 4 runs (7 atoms, 4 bands): from 9 s (75 irreducible k-points) to 17 s (943 irreducible k-points) on 4 vCPUs (AMD EPYC), summing to 49 s.", "Together these used 27 vCPU-minutes."]}}